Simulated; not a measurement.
{"formula": "C14H28N2O4", "space_group": "P-1", "property": "refractive index and optical absorption", "method": {"name": "r²SCAN+rVV10 by independent particles, moved to HSE06's gap, without excitons, local fields, phonons or spin–orbit coupling", "program": "dft", "known_error": "In our tests on three crystals of molecules or rare-gas atoms the refractive index was 6 to 9% too high, partly because their relaxed cells are denser than the measured ones."}, "notes": ["Local fields, which are strong in a molecule or a molecular ion, would lower the index most along its bonds, and can halve the birefringence, though they hardly changed a carbonate's.", "The onsets rest on HSE06's gap, which is too narrow in such crystals, and leave out excitons, which lower a real edge and so take back much of that error, or reverse it. In our two tests, that gap lay 0.3 and 0.4 eV above the measured edge of absorption.", "Coordinates of k are in the reciprocal axes of the conventional cell.", "The remaining notes are on the crystal's structure and ground state.", "In a crystal of molecules, the gap in r²SCAN+rVV10 was typically 35 to 45% narrower than by G₀W₀ in our tests."], "values": {"refractive_index_at_long_wavelengths": 1.67, "electronic_permittivity": 2.78, "refractive_index_at_589_nm": 1.71, "refractive_index_at_589_nm_by_polarisation": {"at 28° from c": 1.53, "at 14° from a": 1.64, "at 35° from b": 1.94}, "birefringence_at_long_wavelengths": 0.329, "birefringence_at_589_nm": 0.416, "abbe_number": 17, "onset_of_direct_absorption_at_1_per_μm_eV": 4.02, "onset_above_band_gap_eV": 0.01, "onset_of_direct_absorption_at_10_per_μm_eV": 4.02, "direct_absorption_at_589_nm_per_μm": 0, "efficiency_of_an_ideal_solar_cell_0.5_μm_thick_by_direct_absorption_percent": 0.0}, "structure": {"cell": {"a": 5.483, "b": 7.196, "c": 10.321, "alpha": 94.74, "beta": 100.52, "gamma": 105.95}, "sites": [["C", "2i", 0.0548, 0.2361, 0.1013], ["C", "2i", 0.0657, 0.9317, 0.9813], ["C", "2i", 0.0806, 0.6222, 0.86], ["C", "2i", 0.2283, 0.8567, 0.5844], ["C", "2i", 0.2818, 0.1771, 0.7228], ["C", "2i", 0.3441, 0.6909, 0.5591], ["C", "2i", 0.3992, 0.0133, 0.6979], ["H", "2i", 0.0361, 0.7977, 0.607], ["H", "2i", 0.0973, 0.1253, 0.7533], ["H", "2i", 0.1968, 0.9242, 0.4939], ["H", "2i", 0.2459, 0.246, 0.6338], ["H", "2i", 0.2616, 0.2723, 0.1429], ["H", "2i", 0.2734, 0.9686, 0.0219], ["H", "2i", 0.2301, 0.5893, 0.4705], ["H", "2i", 0.3592, 0.6118, 0.1978], ["H", "2i", 0.3519, 0.6104, 0.6443], ["H", "2i", 0.3852, 0.4475, 0.8474], ["H", "2i", 0.4092, 0.9254, 0.3246], ["H", "2i", 0.4296, 0.9459, 0.7885], ["H", "2i", 0.4574, 0.2524, 0.4552], ["H", "2i", 0.4954, 0.7166, 0.0812], ["O", "2i", 0.0535, 0.5323, 0.2161], ["O", "2i", 0.3239, 0.6628, 0.9043], ["N", "2i", 0.4602, 0.3315, 0.8284]], "relaxed_in": "r²SCAN+rVV10", "starting_structure": "a measured one from the Crystallography Open Database"}, "ground_state": {"method": "r²SCAN+rVV10", "program": "dft", "energy_above_hull_meV_per_atom": 91, "magnetic_order": "none"}, "notes_on_the_results": {"notes": ["Every transition is moved up by 0.85 eV, which makes the least direct gap 4.02 eV, as in HSE06. That is also its band gap, to within 0.02 eV.", "The transition across r²SCAN+rVV10's least direct gap, at the zone-boundary point k = (0.5, 0, −0.5), is allowed: its Kane energy 2|p|²/m is 1.18 eV, as a mean over polarisations. Another strong transition lies only 0.11 eV higher, and isn't counted.", "Some polarisation reaches 1 per μm at 4.02 eV, and each has done so by 6.34 eV. But they don't all reach it at once until 6.77 eV.", "Up to 11 eV, the mean ε₂, smoothed by 0.1 eV, has peaks of 5.4 at 4.2 eV and 0.72 at 7.1 eV.", "The remaining notes are on the crystal's structure and ground state.", "Its volume ends 8% smaller than in the measured structure from which it began. The calculation leaves out thermal and zero-point expansion."]}, "run_times": {"this_property": ["HSE06 single point with band energies (48 atoms, 18 k-points, bands at 6 k-points): 13 s on 16 vCPUs (AMD EPYC).", "r²SCAN+rVV10 single point with independent-particle optics (48 atoms, 56 k-points, 162 bands, k·p interpolation between the k-points): 21 s on 16 vCPUs (AMD EPYC).", "r²SCAN+rVV10 single point with independent-particle optics (48 atoms, 56 k-points, 1 k-point for the optics, 64 empty bands): 25 s on 16 vCPUs (Intel Xeon).", "Together these used 16 vCPU-minutes."]}}